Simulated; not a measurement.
{"formula": "CePt2GeSi", "space_group": "P4/nmm", "property": "electric field gradients and quadrupole couplings", "method": {"name": "r²SCAN", "program": "dft", "known_error": "These runs use the DFT code's usual PAW data, as the ground state did."}, "notes": ["The gradients are for atoms at rest. Vzz is the tensor's principal value of largest size. A coupling is the size of eQVzz/h, for the isotope's tabulated quadrupole moment Q (Stone, IAEA, INDC(NDS)-0833, 2021). A site's number counts its element's sites in the structure's order.", "Spin–orbit coupling is left out, which can move the gradients at and beside Ce and Pt. In our tests it moved some heavy elements' by next to nothing, and Bi's in Bi₂Se₃ by over half.", "The gradients are those of the magnetic state, whose order, uneven filling of the orbitals or slight distortion can give a site a gradient or an asymmetry that the structure's symmetry forbids. Where it makes a site's atoms differ, the largest is given. An NQR line leaves out the hyperfine field of that order, which would split it.", "The remaining notes are on the crystal's structure and ground state.", "r²SCAN leaves the 4f electron of trivalent Ce at the Fermi level, which can make an insulator a metal. A partly filled 4f shell has several states in r²SCAN, and a calculation can end in one that is up to 0.1 eV per atom above the lowest.", "r²SCAN can give a metal moments that are too large, or that the real one lacks, and can choose the wrong order."], "caution": "Some of these results are doubtful; see the notes after them.", "values": {"sites": {"Ce": {"Vzz_1e21_V_per_m2": null}, "Pt1": {"Vzz_1e21_V_per_m2": -2.74, "asymmetry": 0.05, "Vzz_axis": "along c"}, "Pt2": {"Vzz_1e21_V_per_m2": -4.14, "asymmetry": 0.07, "Vzz_axis": "along c (towards a neighbouring Si)"}, "Ge": {"Vzz_1e21_V_per_m2": -7.62, "asymmetry": 0.02, "isotope": "73Ge", "quadrupole_coupling_size_MHz": 36.1, "highest_NQR_line_MHz": 6.02}, "Si": {"Vzz_1e21_V_per_m2": -0.95, "asymmetry": 0.05}}}, "structure": {"origin_choice": 2, "cell": {"a": 4.332, "c": 9.834}, "sites": [["Ce", "2c", 0.25, 0.25, 0.2532], ["Pt", "2a", 0.75, 0.25, 0], ["Pt", "2c", 0.25, 0.25, 0.6331], ["Ge", "2b", 0.75, 0.25, 0.5], ["Si", "2c", 0.25, 0.25, 0.8758]], "relaxed_in": "r²SCAN", "starting_structure": "a calculated one from the Open Quantum Materials Database"}, "ground_state": {"method": "r²SCAN", "program": "dft", "energy_above_hull_meV_per_atom": 0, "magnetic_order": "antiferromagnetic"}, "notes_on_the_results": {"notes": ["In 10²¹ V/m², Vzz comes out as +5.97 (asymmetry 0.03) at Ce. That isn't given as a value, since the f shell may be partly filled, and this calculation can't be relied on for which of its orbitals are filled.", "At Pt1, a coarser mesh of k-points changes the gradient by 14%.", "By Löwdin's projections in the DFT code, Pt1's d orbitals hold 8.98 electrons, and dxy + dx²−y² − (dxz + dyz)/2 − dz² is −0.01, with z along the axis of Vzz; Pt2's d orbitals hold 8.91 electrons, and dxy + dx²−y² − (dxz + dyz)/2 − dz² is −0.03, with z along the axis of Vzz. These counts move charge from anions to cations, so they compare only between sites with like neighbours, and to about 0.03 electron. A positive imbalance makes Vzz more positive, but uneven p orbitals, which aren't counted, often outweigh it.", "The gradient at Pt1 and Pt2 is what is left of large parts that cancel.", "At Ge and Si, a coarser mesh of k-points may change the gradient by up to a quarter, or by 0.04 × 10²¹ V/m² where it is small.", "We haven't compared a gradient at Pt1 and Pt2 with measurement, so the known error doesn't cover it."]}, "run_times": {"this_property": ["r²SCAN single point with electric field gradients (20 atoms, 512 k-points, spin-polarised): 5.0 min on 16 vCPUs (Intel Xeon).", "r²SCAN single point with electric field gradients on a coarser k-mesh as a check (20 atoms, 240 k-points, spin-polarised): 76 s on 16 vCPUs (Intel Xeon).", "r²SCAN single point (20 atoms, 256 k-points, spin-polarised): 5.0 min on 16 vCPUs (Intel Xeon).", "Together these used 3.0 vCPU-hours."]}}